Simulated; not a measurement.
{"property": "core-level binding energies and their shifts (XPS)", "surface": "hydroxylated β-Ga₂O₃(010), with 5.8 terminal OH and 5.8 bridging OH per nm²", "species": "The face's own top atoms, with nothing added.", "structure_from": "r²SCAN+rVV10 in our DFT code relaxed it.", "series": ["Core levels of hydroxylated crystalline oxides, changing the oxide", "Core levels of β-Ga₂O₃(010), changing how the surface is ended"], "slab": "The slab was cut from the bulk crystal, with 6 planes, of which the lowest 2 are held. Water was split on it, at places that were sought with the learned potential PET-MAD and ranked in r²SCAN+rVV10. Its back has the same ending, which is held too. Here its cell has 32 H, 88 O and 48 Ga in all, on 1.37 nm². The clean face is metastable, as a rearranged form of a slab of 168 atoms lies about 0.9 eV lower in r²SCAN+rVV10.", "definition": "A binding energy is the energy that takes one electron out of that atom's core shell, with the other electrons relaxed and the nuclei held, as in the main line of an X-ray photoelectron spectrum (XPS). It counts from the clean face's vacuum level, with the substrate's own lines held where they are on the clean face, as spectra are aligned in practice. A measured spectrum counts from the sample's Fermi level, and so lies several eV lower, so it's the distances between the lines here, the substrate's included, that compare with one. A shift is this line less the other, so that a positive one is a higher binding energy. Its initial-state part is the change in the depth of the shell's Kohn–Sham level without a hole, and its final-state part is the rest, which is negative where the hole is better screened. Satellites, multiplets and vibrations are left out.", "method": "Plane-wave PAW DFT in VASP 6.6.1, in r²SCAN, HSE06 and PBEsol, all on that one structure, with a cutoff of 450 eV, real-space projectors, Gaussian smearing of 0.05 eV, the Γ point, and the Coulomb kernel cut off across the vacuum. The PAW files are H, O and Ga_d. Each energy is the difference of two self-consistent total energies, with and without the hole (ΔSCF). The hole is spherical and has no spin, and the rest of the core is frozen. The runs have no spin. The electron leaves the slab. Our own classical correction turns the thin slab, with a hole in every cell, into a thick solid with one hole. It treats the hole as a charge in a layered dielectric (after Komsa and Pasquarello, Phys. Rev. Lett. 110, 095505, 2013), whose permittivity is the slab's own answer to a field in r²SCAN. With a hole the bands' fillings are held, with few or no empty bands, so VASP's warnings of too few bands and of their order are expected. The energy is minimised until a step gains under 3 meV, or for at most 16 steps (twice, if those still gain over 30), in PBEsol from the ground state's orbitals, and then in each other functional from the last one's. That aims at the state which grows out of the ground state, though where the hole pulls an empty level down, electrons can drift into it. Charges are Bader's, from critic2, and count the hole's own. They're only a rough guide to a shift, since a hole makes its atom's basin swell, and the border between two atoms of one element moves easily. A bond here is a distance within about 0.4 Å of the sum of two covalent radii.", "scale": "The calculation gives only differences, so each functional is made to match one measured line of each element, which no shift depends on: O 1s at 539.9 eV in H2O gas (as given by Ozaki et al., 2016); Ga 2p3/2 at 1116.4 eV from the Fermi level in gallium (as given by the X-Ray Data Booklet), with HSE06 made to match r²SCAN on GaMe3 gas instead. ", "known_errors": "Our lab check was on OH, water and small molecules on oxides, half of them on TiO₂. r²SCAN missed 14 measured shifts between two lines of one element in one sample by 0.30 eV on average, or 11% of their mean size (HSE06 by 0.31 eV and PBEsol by 0.29 eV), and by 1.1 at most, and had the right sign in 14 of the 14 of 0.2 eV or more. It missed 4 distances between lines of unlike elements by 0.34 eV on average, or 0.16% (HSE06 by 0.26 eV and PBEsol by 0.53 eV), and by 0.5 at most. That met our own marks. It had no case like this one, with such a species on this sort of substrate, so these values' errors may be larger. The scale of Ga is set in a metallic crystal, and carries over to other materials less well. On such scales r²SCAN's binding energies of gases were off from measurements by -0.1 to +0.1 eV for Sn, -1.2 to -0.3 eV for Ti, -1.1 to -0.3 eV for Cr, +0.3 to +0.4 eV for Fe and +0.2 to +0.9 eV for Co (at most 0.3%), and no other element was tested. A distance between such a line and another element's has that error too, and shifts between like compounds should be surer. On the molecules by which we chose the PAW files, r²SCAN's shifts differed on average from those of all-electron PySCF, whose whole core relaxes, by 0.03 eV for O (2%; 8 molecules; 0.05 eV in the final-state part alone) and 0.04 eV for Ga (2%; 4 molecules; 0.29 eV in the final-state part alone). In tests on a few insulators and semiconductors, a line moved by 0.03 eV on average and 0.16 at most with the holes twice as far apart, at the same coverage (21 holes, in PBEsol); by 0.03 eV on average and 0.10 at most with a thicker slab (9 holes, in PBEsol); by 0.01 eV on average and 0.08 at most with a finer k-mesh (15 holes, in PBEsol); by 0.03 eV on average and 0.13 at most with a cutoff of 600 eV and exact projectors (9 holes, in r²SCAN). Between our thin slabs of one compound, the distance of the substrate's own lines from each other varies by up to about 0.4 eV (0.7 in SrTiO₃). A line also depends on its structure: bonds 0.02 Å shorter moved one molecule's Hf 4f by 0.22 eV.", "substrate": {"about": "Its own lines are of a hole on one atom near the clean slab's middle, which is only 6 Å under its outermost atoms, moved by their initial-state shifts to the mean of that element's atoms there.", "binding_energy_eV": {"Ga 2p3/2": {"r²SCAN": 1122.49, "HSE06": 1122.66, "PBEsol": 1122.23}, "O 1s": {"r²SCAN": 535.74, "HSE06": 535.76, "PBEsol": 535.77}}, "standard_deviation_of_those_atoms'_levels_in_r²SCAN_eV": {"Ga": 0.1, "O": 0.19}, "electronic_permittivity_in_the_slab's_middle_in_r²SCAN": 3.7}, "lines": [{"line": "O 1s", "atom": "O1", "which_is": "O bonded to H and Ga", "atoms_like_it_with_itself": 6, "bond_lengths_ang": {"H": [0.97], "Ga": [1.81]}, "hydrogen_bonds": ["accepted from O, 1.87 Å from the H", "donated to O, 1.91 Å from the H", "accepted from O, 2.25 Å from the H"], "height_over_the_clean_face's_outermost_heavy_atom_ang": -0.2, "binding_energy_eV": {"r²SCAN": 536.3, "HSE06": 536.29, "PBEsol": 536.31}, "shifts": [{"from": "the substrate's own line", "eV": {"r²SCAN": 0.56, "HSE06": 0.53, "PBEsol": 0.54}, "initial-state_part_in_r²SCAN_eV": -0.36, "final-state_part_in_r²SCAN_eV": 0.92}], "in_r²SCAN": {"bader_charge_without_and_with_the_hole_e": [-1.32, -0.81], "range_of_the_like_atoms'_initial-state_shifts_from_this_one_eV": [-0.12, 0.08], "correction_for_the_hole's_images_already_included_eV": 2.45}}, {"line": "O 1s", "atom": "O2", "which_is": "O bonded to H and Ga", "atoms_like_it_with_itself": 2, "bond_lengths_ang": {"H": [0.96], "Ga": [1.89]}, "hydrogen_bonds": ["accepted from O, 1.90 Å from the H", "accepted from O, 1.77 Å from the H"], "height_over_the_clean_face's_outermost_heavy_atom_ang": -0.6, "binding_energy_eV": {"r²SCAN": 536.9, "HSE06": 536.89, "PBEsol": 536.91}, "shifts": [{"from": "the substrate's own line", "eV": {"r²SCAN": 1.16, "HSE06": 1.13, "PBEsol": 1.14}, "initial-state_part_in_r²SCAN_eV": 0.12, "final-state_part_in_r²SCAN_eV": 1.04}], "in_r²SCAN": {"bader_charge_without_and_with_the_hole_e": [-1.32, -0.8], "correction_for_the_hole's_images_already_included_eV": 2.42}}, {"line": "Ga 2p3/2", "atom": "Ga3", "which_is": "Ga bonded to 4 O", "atoms_like_it_with_itself": 4, "bond_lengths_ang": {"O": [1.8, 1.83, 1.86, 1.89]}, "height_over_the_clean_face's_outermost_heavy_atom_ang": -1.6, "binding_energy_eV": {"r²SCAN": 1122.52, "HSE06": 1122.65, "PBEsol": 1122.3}, "shifts": [{"from": "the substrate's own line", "eV": {"r²SCAN": 0.03, "HSE06": -0.01, "PBEsol": 0.07}, "initial-state_part_in_r²SCAN_eV": -0.12, "final-state_part_in_r²SCAN_eV": 0.15}], "in_r²SCAN": {"bader_charge_without_and_with_the_hole_e": [1.89, 2.3], "range_of_the_like_atoms'_initial-state_shifts_from_this_one_eV": [0.0, 0.05], "correction_for_the_hole's_images_already_included_eV": 2.32}}, {"line": "O 1s", "atom": "O4", "which_is": "O bonded to H and 2 Ga", "atoms_like_it_with_itself": 8, "bond_lengths_ang": {"H": [0.99], "Ga": [1.89, 1.99]}, "hydrogen_bonds": ["donated to O, 1.87 Å from the H"], "height_over_the_clean_face's_outermost_heavy_atom_ang": -1.7, "binding_energy_eV": {"r²SCAN": 536.92, "HSE06": 536.93, "PBEsol": 536.85}, "shifts": [{"from": "the substrate's own line", "eV": {"r²SCAN": 1.18, "HSE06": 1.17, "PBEsol": 1.08}, "initial-state_part_in_r²SCAN_eV": 0.49, "final-state_part_in_r²SCAN_eV": 0.69}], "in_r²SCAN": {"bader_charge_without_and_with_the_hole_e": [-1.3, -0.81], "range_of_the_like_atoms'_initial-state_shifts_from_this_one_eV": [-0.03, 0.17], "correction_for_the_hole's_images_already_included_eV": 2.32}}, {"line": "Ga 2p3/2", "atom": "Ga5", "which_is": "Ga bonded to 5 O", "atoms_like_it_with_itself": 4, "bond_lengths_ang": {"O": [1.86, 1.88, 1.88, 1.94, 2.06]}, "height_over_the_clean_face's_outermost_heavy_atom_ang": -1.9, "binding_energy_eV": {"r²SCAN": 1122.6, "HSE06": 1122.76, "PBEsol": 1122.35}, "shifts": [{"from": "the substrate's own line", "eV": {"r²SCAN": 0.11, "HSE06": 0.1, "PBEsol": 0.12}, "initial-state_part_in_r²SCAN_eV": -0.09, "final-state_part_in_r²SCAN_eV": 0.2}], "in_r²SCAN": {"bader_charge_without_and_with_the_hole_e": [1.95, 2.35], "range_of_the_like_atoms'_initial-state_shifts_from_this_one_eV": [0.0, 0.26], "correction_for_the_hole's_images_already_included_eV": 2.29}}, {"line": "Ga 2p3/2", "atom": "Ga6", "which_is": "Ga bonded to 6 O", "atoms_like_it_with_itself": 4, "bond_lengths_ang": {"O": [1.93, 1.95, 1.97, 1.99, 2.02, 2.09]}, "height_over_the_clean_face's_outermost_heavy_atom_ang": -3.2, "binding_energy_eV": {"r²SCAN": 1122.49, "HSE06": 1122.67, "PBEsol": 1122.24}, "shifts": [{"from": "the substrate's own line", "eV": {"r²SCAN": 0.0, "HSE06": 0.01, "PBEsol": 0.01}, "initial-state_part_in_r²SCAN_eV": -0.12, "final-state_part_in_r²SCAN_eV": 0.12}], "in_r²SCAN": {"bader_charge_without_and_with_the_hole_e": [2.0, 2.41], "correction_for_the_hole's_images_already_included_eV": 2.22}}, {"line": "O 1s", "atom": "O7", "which_is": "O bonded to 3 Ga", "atoms_like_it_with_itself": 4, "bond_lengths_ang": {"Ga": [1.83, 1.88, 1.97]}, "height_over_the_clean_face's_outermost_heavy_atom_ang": -1.9, "binding_energy_eV": {"r²SCAN": 535.66, "HSE06": 535.66, "PBEsol": 535.73}, "shifts": [{"from": "the substrate's own line", "eV": {"r²SCAN": -0.08, "HSE06": -0.1, "PBEsol": -0.04}, "initial-state_part_in_r²SCAN_eV": -0.22, "final-state_part_in_r²SCAN_eV": 0.14}], "in_r²SCAN": {"bader_charge_without_and_with_the_hole_e": [-1.28, -0.78], "range_of_the_like_atoms'_initial-state_shifts_from_this_one_eV": [0.0, 0.16], "correction_for_the_hole's_images_already_included_eV": 2.29}}, {"line": "O 1s", "atom": "O8", "which_is": "O bonded to 4 Ga", "atoms_like_it_with_itself": 4, "bond_lengths_ang": {"Ga": [1.84, 2.02, 2.06, 2.11]}, "height_over_the_clean_face's_outermost_heavy_atom_ang": -3.3, "binding_energy_eV": {"r²SCAN": 535.92, "HSE06": 535.93, "PBEsol": 535.97}, "shifts": [{"from": "the substrate's own line", "eV": {"r²SCAN": 0.18, "HSE06": 0.17, "PBEsol": 0.2}, "initial-state_part_in_r²SCAN_eV": 0.29, "final-state_part_in_r²SCAN_eV": -0.11}], "in_r²SCAN": {"bader_charge_without_and_with_the_hole_e": [-1.3, -0.81], "range_of_the_like_atoms'_initial-state_shifts_from_this_one_eV": [0.0, 0.06], "correction_for_the_hole's_images_already_included_eV": 2.21}}, {"line": "Ga 2p3/2", "atom": "Ga9", "which_is": "Ga bonded to 4 O", "atoms_like_it_with_itself": 4, "bond_lengths_ang": {"O": [1.82, 1.82, 1.84, 1.85]}, "height_over_the_clean_face's_outermost_heavy_atom_ang": -3.4, "binding_energy_eV": {"r²SCAN": 1122.7, "HSE06": 1122.84, "PBEsol": 1122.46}, "shifts": [{"from": "the substrate's own line", "eV": {"r²SCAN": 0.22, "HSE06": 0.18, "PBEsol": 0.23}, "initial-state_part_in_r²SCAN_eV": 0.24, "final-state_part_in_r²SCAN_eV": -0.02}], "in_r²SCAN": {"bader_charge_without_and_with_the_hole_e": [1.91, 2.32], "correction_for_the_hole's_images_already_included_eV": 2.2}}], "agreement_of_the_functionals": {"shifts_whose_sign_they_agree_on": 5, "shifts_whose_sign_they_disagree_on": 0, "other_shifts_within_0.1_eV_of_zero_in_one_or_more": 4, "their_mean_span": "0.04 eV, or 11% of the shifts' mean size"}, "structure": {"about": "In Å, with z along the outward normal. The atoms with lines are numbered, and the slab's nearest atoms follow.", "cell_ang": [[11.595, 0.0, 0.0], [-2.913, 11.854, 0.0], [0.0, 0.0, 22.0]], "atoms": ["O1 0.00 0.00 0.00", "O2 0.10 4.05 -0.42", "Ga3 -11.64 10.81 -1.48", "O4 -7.50 9.90 -1.54", "Ga5 -4.74 7.86 -1.76", "Ga6 -8.79 9.97 -3.05", "O7 -10.20 9.70 -1.70", "O8 -8.99 7.95 -3.12", "Ga9 -4.35 4.90 -3.20", "H -0.20 4.03 0.49", "H -0.88 -0.16 0.40", "H -8.03 10.32 -0.83", "H 1.01 5.47 -0.95", "O -11.47 11.55 0.15", "Ga -0.23 1.03 -1.47", "O -4.39 5.91 -4.72", "O -5.94 4.02 -3.29", "O -2.80 3.92 -3.12", "Ga -7.44 6.97 -3.15", "O -4.33 5.96 -1.68", "O -11.67 11.84 -3.02", "O -5.79 7.53 -0.27", "H -13.83 10.32 -0.83", "O -5.85 7.85 -3.27", "Ga -10.53 7.86 -1.76", "O -4.40 9.70 -1.70", "Ga -1.23 4.00 -1.77", "O -13.29 9.90 -1.54", "Ga -5.85 10.81 -1.48", "H 1.32 2.76 -1.06", "O -8.88 11.90 -3.03", "O -7.53 9.95 -4.54", "O -3.19 7.95 -3.12"]}, "run_times": ["the ground state of a slab in VASP, in PBEsol and then r²SCAN and then HSE06, with its answer to a field (168 atoms): 4,956 s on 16 vCPUs (AMD EPYC).", "a core hole of a slab in VASP, in PBEsol and then r²SCAN and then HSE06, 11 runs (168 atoms): 1,593 to 3,407 s each on 16 vCPUs (AMD EPYC)."]}